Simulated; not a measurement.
{"formula": "MgNiPdZn", "space_group": "F-43m", "property": "magnetic ground state among collinear orders", "method": {"name": "r²SCAN", "program": "dft", "known_error": "On metals of V to Ni other than oxides and halides in our tests, it told rightly whether a magnet has a net moment or is an antiferromagnet in 82 of 96, made strong magnets' net moments 14% too large on average, and gave moments to 13 of 22 that have no magnetic order. Its competing phases and elements may have used any of our builds. Put on one zero, their energies agreed within 0.13 meV per atom in nine of ten, but about one magnetic run in fifty ended in another state."}, "notes": ["The moments are spins alone, and a site's is that within a sphere whose radius is about 0.4 of its atom's shortest bond.", "Moments that are too large can reverse the polarisation's sign, as they do in iron.", "In our tests r²SCAN made most magnetic metals' net moments too large, a few by over half. A weak moment can be several times too large, and even a large one may not be real."], "caution": "Some of these results are doubtful; see the notes after them.", "structure": {"cell": {"a": 6.019}, "sites": [["Mg", "4a", 0, 0, 0], ["Ni", "4c", 0.25, 0.25, 0.25], ["Pd", "4d", 0.75, 0.75, 0.75], ["Zn", "4b", 0.5, 0.5, 0.5]], "relaxed_in": "r²SCAN", "starting_structure": "a calculated one from the Open Quantum Materials Database"}, "values": {"magnetic_order": "ferromagnetic", "kind_of_order_is_decided_in_this_method": false, "net_moment_μB_per_formula_unit": 0.25, "magnetisation_T": 0.054, "site_moments_μB": {"Ni": 0.23, "Pd": 0.05}, "spin_polarisation_at_fermi_level_percent": -7, "list_of_orders": [{"order": "parallel spins", "energy_meV_per_magnetic_atom": 0}, {"order": "spins opposed in 2/3 of the Ni–Ni pairs at 4.26 Å", "energy_meV_per_magnetic_atom": 4.9}, {"order": "no moments", "energy_meV_per_magnetic_atom": 6.8}]}, "ground_state": {"method": "r²SCAN", "program": "dft", "energy_above_hull_meV_per_atom": 101}, "notes_on_the_results": {"notes": ["By their coarse meshes of k-points, the list's energies can be several meV off.", "The polarisation is averaged over about 0.1 eV, and is negative since it favours the minority spin.", "The magnetic order is undecided, since the lowest states are too close to rank with confidence. The values are for one of them. DFT often gives a metal weak moments that the real one lacks, so this one's may not be real.", "This is the lowest state found from four collinear starts. The list's distances and energies, per Ni, are from rougher runs with fewer k-points, on the structure relaxed from parallel spins. With the full k-points, and relaxed only where that promised a gain, the best other state, which has no moments, lies 3.4 meV per Ni higher."]}}